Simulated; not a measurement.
{"formula": "Rb2KInF6", "space_group": "P2_1/c", "property": "refractive index and optical absorption", "method": {"name": "r²SCAN by independent particles, moved to HSE06's gap, without excitons, local fields, phonons or spin–orbit coupling", "program": "dft", "known_error": "In our tests on 54 crystals with direct gaps over 1.2 eV, it missed the refractive index measured below the gap by 3% on average, while Abbe numbers were about a quarter too high, and absorption near the edge was often only half the measured."}, "notes": ["The onsets rest on HSE06's gap, which is too narrow in such halides, and leave out excitons, which lower a real edge and so take back part of that error. In our tests on five, that gap lay from 1.5 eV under the measured edge of absorption to 0.3 above it.", "The remaining notes are on the crystal's structure and ground state.", "The gap of a halide in r²SCAN is typically 25 to 35% too narrow, by our tests."], "values": {"refractive_index_at_long_wavelengths": 1.42, "electronic_permittivity": 2.03, "refractive_index_at_589_nm": 1.43, "birefringence_at_long_wavelengths": 0.001, "birefringence_at_589_nm": 0.001, "abbe_number": 93, "onset_of_direct_absorption_at_1_per_μm_eV": 8.04, "onset_above_band_gap_eV": 0.38, "onset_of_direct_absorption_at_10_per_μm_eV": 8.44, "direct_absorption_at_589_nm_per_μm": 0, "efficiency_of_an_ideal_solar_cell_0.5_μm_thick_by_direct_absorption_percent": 0.0}, "structure": {"cell": {"a": 6.389, "b": 6.48, "c": 11.075, "beta": 125.08}, "sites": [["Rb", "4e", 0.259, 0.0378, 0.75], ["K", "2a", 0, 0, 0], ["In", "2d", 0.5, 0, 0.5], ["F", "4e", 0.2035, 0.0247, 0.2772], ["F", "4e", 0.2754, 0.6875, 0.0354], ["F", "4e", 0.3599, 0.2404, 0.0432]], "relaxed_in": "r²SCAN", "starting_structure": "a measured one from the Crystallography Open Database"}, "ground_state": {"method": "r²SCAN", "program": "dft", "energy_above_hull_meV_per_atom": 0, "magnetic_order": "none"}, "notes_on_the_results": {"notes": ["Every transition is moved up by 1.34 eV, which makes the least direct gap 7.83 eV, as in HSE06. The band gap in HSE06 is 7.66 eV, and without phonons nothing is absorbed between the two.", "The transition across r²SCAN's least direct gap, at Γ, is forbidden or nearly so: its Kane energy 2|p|²/m is under 0.01 eV. The first transition at that point whose mean Kane energy is 1 eV or more lies 0.23 eV higher.", "The polarisations' onsets lie close together: their spread, from where one reaches 1 per μm to where all do, is 0.01 eV.", "Up to 15 eV, the mean ε₂, smoothed by 0.1 eV, has peaks of 1.6 at 9.6 eV, 1.9 at 10.9 eV and 1.7 at 12.5 eV."]}, "run_times": {"this_property": ["HSE06 single point with band energies (20 atoms, 18 k-points, bands at 7 k-points): 31 s on 16 vCPUs (AMD EPYC).", "r²SCAN single point with independent-particle optics, 2 runs (20 atoms, 48 k-points): 30 s (1 k-point for the optics, 49 empty bands) and 12 min (79 empty bands, k·p interpolation between the k-points) on 4 vCPUs (AMD EPYC).", "Together these used 57 vCPU-minutes."]}}